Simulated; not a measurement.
{"formula": "CdIn2GeN4", "space_group": "I-42m", "property": "phonon spectrum", "method": {"name": "harmonic phonons by finite displacements in r²SCAN", "program": "The DFT code for the forces and phonopy 4.13 for the interpolation, with our own scripts for the force constants and sums", "known_error": "In our tests of r²SCAN on insulators without moments, the highest optical frequency at Γ, without any longitudinal shift, was typically 1.3% from the measured one (91 crystals) and the entropy at 298 K 1.2% (62), with nine in ten within about 6 and 4%, but one soft polar mode was 30% too low."}, "notes": ["The force constants are from frozen waves at 10 distinct wavevectors, on a superlattice that is at least 14 Å across.", "The LO–TO splitting is from Born charges and ε∞ found by perturbation theory with r²SCAN.", "The optical frequencies at Γ are without the shift of the longitudinal modes.", "The sums over the modes are given whether or not the crystal survives to each temperature, and leave out anharmonicity and thermal expansion.", "An instability between the calculated wavevectors could be missed, as could a weak one to a uniform strain.", "The Debye temperature is that of a Debye spectrum with the same mean frequency, and can lie far from the usual one, which rests on the sound waves.", "The dispersion's lines are in the reciprocal axes of the conventional cell, and run from Γ up to the wave that doubles the primitive cell. A point with * is interpolated, which is least sure for the lowest branches, and can make a real mode imaginary. At ζ = 0 the longitudinal modes have their shift for that direction.", "Wavevectors q are in the reciprocal axes of the conventional cell."], "caution": "The crystal's structure or ground state is in some doubt; see the notes after the results.", "structure": {"cell": {"a": 4.97, "c": 9.271}, "sites": [["Cd", "2a", 0, 0, 0], ["In", "4d", 0, 0.5, 0.25], ["Ge", "2b", 0, 0, 0.5], ["N", "8i", 0.2158, 0.2158, 0.3821]], "relaxed_in": "r²SCAN", "starting_structure": "a calculated one from the Alexandria database"}, "values": {"has_imaginary_modes": false, "highest_frequency_cm-1": 725, "optical_frequencies_at_gamma_cm-1": [117, 117, 123, 133, 176, 176, 233, 233, 275, 426, 426, 428, 496, 520, 520, 556, 595, 658, 660, 660, 707], "highest_longitudinal_frequency_at_gamma_cm-1": 713, "frequencies_at_zone_boundary_cm-1": {"q = (1/2, 1/2, 0)": [74, 85, 86, 95, 100, 112, 143, 149, 201, 228, 264, 278, 410, 419, 444, 485, 498, 542, 564, 609, 656, 668, 673, 717], "q = (1/2, 0, 1/2)": [82, 89, 105, 108, 118, 133, 157, 157, 174, 224, 237, 259, 383, 456, 467, 473, 527, 547, 587, 594, 658, 681, 683, 714], "q = (0, 0, 1)": [92, 92, 100, 100, 106, 112, 145, 145, 163, 222, 263, 263, 419, 419, 484, 520, 529, 540, 540, 605, 652, 652, 708, 724]}, "dispersion_cm-1": {"(ζ, 0, 0)": {"ζ = 0": [0, 0, 0, 117, 117, 123, 133, 176, 176, 233, 242, 275, 426, 428, 437, 496, 520, 556, 595, 596, 658, 660, 700, 708], "ζ = 1/4*": [50, 57, 91, 109, 111, 131, 136, 169, 170, 231, 238, 271, 405, 443, 447, 489, 527, 550, 589, 603, 655, 670, 695, 710], "ζ = 1/2": [79, 93, 95, 104, 136, 141, 149, 151, 167, 231, 236, 258, 383, 457, 469, 470, 530, 546, 577, 608, 655, 681, 683, 715], "ζ = 3/4*": [84, 91, 101, 115, 116, 123, 139, 144, 180, 233, 247, 255, 399, 434, 483, 494, 525, 546, 558, 608, 653, 662, 699, 720], "ζ = 1": [92, 92, 100, 100, 106, 112, 145, 145, 163, 222, 263, 263, 419, 419, 484, 520, 529, 540, 540, 605, 652, 652, 708, 724]}, "(ζ, ζ, 0)": {"ζ = 0": [0, 0, 0, 117, 117, 123, 133, 176, 176, 233, 242, 275, 426, 428, 437, 496, 520, 556, 595, 596, 658, 660, 700, 708], "ζ = 1/8*": [30, 43, 71, 111, 115, 129, 133, 167, 178, 236, 236, 273, 420, 423, 451, 493, 521, 553, 593, 600, 658, 661, 699, 710], "ζ = 1/4": [58, 78, 96, 105, 128, 130, 140, 142, 180, 227, 246, 271, 416, 417, 467, 481, 520, 545, 583, 606, 657, 663, 692, 714], "ζ = 3/8*": [79, 82, 87, 106, 109, 122, 127, 163, 186, 228, 258, 275, 412, 416, 458, 481, 508, 541, 570, 609, 656, 666, 680, 717], "ζ = 1/2": [74, 85, 86, 95, 100, 112, 143, 149, 201, 228, 264, 278, 410, 419, 444, 485, 498, 542, 564, 609, 656, 668, 673, 717]}, "(0, 0, ζ)": {"ζ = 0": [0, 0, 0, 117, 117, 125, 133, 176, 176, 233, 233, 281, 426, 426, 496, 502, 520, 520, 556, 595, 660, 660, 708, 713], "ζ = 1/4*": [33, 33, 46, 115, 115, 124, 131, 171, 171, 238, 238, 275, 425, 425, 493, 507, 523, 523, 551, 597, 659, 659, 707, 717], "ζ = 1/2": [62, 62, 85, 109, 109, 124, 127, 160, 160, 249, 249, 259, 423, 423, 489, 515, 530, 530, 542, 601, 656, 656, 707, 723], "ζ = 3/4*": [83, 83, 103, 104, 104, 116, 145, 150, 150, 237, 259, 259, 420, 420, 485, 519, 533, 537, 537, 604, 654, 654, 707, 725], "ζ = 1": [92, 92, 100, 100, 106, 112, 145, 145, 163, 222, 263, 263, 419, 419, 484, 520, 529, 540, 540, 605, 652, 652, 708, 724]}}, "density_of_states": {"bin_width_cm-1": 40, "percent_of_modes": [0, 4, 15, 13, 4, 5, 8, 0, 0, 2, 6, 6, 5, 7, 5, 2, 9, 7, 0]}, "mean_frequency_cm-1": 357, "mean_frequency_by_element_cm-1": {"Cd": 123, "In": 160, "Ge": 269, "N": 536}, "debye_temperature_of_the_mean_frequency_K": 685, "widest_gap_cm-1": 101, "branch_groups": [{"branches": 9, "range_cm-1": [0, 206], "kinetic_energy_percent": {"In": 56, "Cd": 30}}, {"branches": 3, "range_cm-1": [222, 281], "kinetic_energy_percent": {"Ge": 60, "In": 23, "N": 10}}, {"branches": 8, "range_cm-1": [382, 609], "kinetic_energy_percent": {"N": 93}}, {"branches": 4, "range_cm-1": [653, 725], "kinetic_energy_percent": {"N": 93}}], "zero_point_energy_meV_per_atom": 66.4, "vibrational_free_energy_meV_per_atom": {"50 K": 66, "100 K": 64, "200 K": 53, "298 K": 35, "600 K": -57, "1000 K": -235}, "vibrational_entropy_J_per_K_mol_atoms": {"50 K": 1.9, "100 K": 6.4, "200 K": 14.6, "298 K": 21.4, "600 K": 36.2, "1000 K": 48.3}, "isochoric_heat_capacity_J_per_K_mol_atoms": {"50 K": 4.2, "100 K": 8.9, "200 K": 15.1, "298 K": 18.9, "600 K": 23.0, "1000 K": 24.2}, "isochoric_specific_heat_at_298_K_J_per_g_K": 0.321, "mean_on_site_force_constant_N_per_m": {"Cd": 130, "In": 238, "Ge": 408, "N": 254}, "rms_displacement_along_one_axis_at_298_K_Å": {"Cd": 0.083, "In": 0.071, "Ge": 0.062, "N": 0.075}, "rms_displacement_along_one_axis_at_0_K_Å": {"Cd": 0.038, "In": 0.034, "Ge": 0.034, "N": 0.052}, "rms_displacement_by_axis_at_298_K_Å": {"Cd": {"c": 0.091, "perpendicular to c": 0.079}, "In": {"c": 0.075, "perpendicular to c": 0.069}, "Ge": {"c": 0.063, "perpendicular to c": 0.062}, "N": {"c": 0.078, "perpendicular to c": 0.073}}}, "ground_state": {"method": "r²SCAN", "program": "dft", "energy_above_hull_meV_per_atom": 13, "magnetic_order": "none"}, "notes_on_the_results": {"notes": ["The zone's boundary is listed only where a wave doubles the cell. The softest mode there has 50% of its kinetic energy on In and 41% on Cd. Cd moves furthest.", "The remaining notes are on the crystal's structure and ground state.", "In r²SCAN, a gap as narrow as this crystal's is often half the real one, or less."]}, "run_times": {"this_property": ["r²SCAN single point (8 atoms, 864 k-points): 30 s on 4 vCPUs (Intel Xeon).", "r²SCAN single point, 77 runs: from 11 s (8 atoms, 864 k-points) to 3.3 min (32 atoms, 216 k-points) on 16 vCPUs, summing to 96 min.", "r²SCAN DFPT permittivity and Born charges with their ground state (8 atoms, 400 k-points, further k-points of its own for the field's response): 57 s on 4 vCPUs (Intel Xeon Platinum 8488C).", "phonopy, phonon spectrum and thermal properties from given force constants (8 atoms): 4 s on 4 vCPUs (AMD EPYC).", "phonopy, phonon density of states from given force constants (8 atoms): 3 s on 4 vCPUs (AMD EPYC).", "phonopy, phonon dispersion from given force constants (8 atoms): 2 s on 4 vCPUs (AMD EPYC).", "Together these used 26 vCPU-hours."]}}